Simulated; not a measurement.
{"formula": "CsPbI3", "space_group": "Pnma", "property": "the gap and the moments in a hybrid functional", "method": {"name": "a hybrid functional, starting from the crystal as relaxed in r²SCAN+rVV10", "program": "dft", "settings": {"hybrid": "r2SCAN0"}, "run_in": "r²SCAN0", "as_run": ["The DFT code calculated the crystal as relaxed in r²SCAN+rVV10, with no atom moved, in r²SCAN0, which has 25% exact exchange at every range, with the rest of exchange and correlation from r²SCAN."], "in_general": "Bands and any moments are made self-consistent in the hybrid from the ground state's magnetic order, with atoms held and without spin–orbit coupling. The less a crystal screens, the more exact exchange it needs. In our tests against 125 nonmagnetic solids' measured gaps, HSE06 was mostly nearer where PBE0 gave under 5 eV, which averaged 0.5 too wide. PBE0 was nearer above. Beyond 6.5 eV both fell short. The DFT code gives the levels and the moments, and our own scripts find the band edges among them.", "caveats": ["Spin–orbit coupling, which is left out, may narrow this gap. In our tests on 186 insulators with lead, pooled over methods from PBE and r²SCAN to hybrids and G₀W₀, it took 0.3 eV off the gap in the median, and up to 1.4.", "Two forms have this group. This is the black perovskite, and the yellow form is calculated apart."]}, "notes": ["The DFT code calculated the crystal as relaxed in r²SCAN+rVV10, with no atom moved, in r²SCAN0, which has 25% exact exchange at every range, with the rest of exchange and correlation from r²SCAN."], "values": {"band_gap_by_r²SCAN0_in_eV": 3.15}, "structure": {"cell": {"a": 9.057, "b": 12.462, "c": 8.275}, "sites": [["Cs", "4c", 0.09, 0.25, 0.4608], ["Pb", "4a", 0, 0, 0], ["I", "4c", 0.4975, 0.25, 0.5826], ["I", "8d", 0.1898, 0.5392, 0.6788]], "relaxed_in": "r²SCAN+rVV10", "starting_structure": "a measured one from the Crystallography Open Database"}, "notes_on_the_results": {"notes": ["Band gap (r²SCAN0): 3.15 eV, direct, at Γ. Spin–orbit coupling, which is left out, may narrow this gap. In our tests on 186 insulators with lead, pooled over methods from PBE and r²SCAN to hybrids and G₀W₀, it took 0.3 eV off the gap in the median, and up to 1.4. r²SCAN+rVV10's own gap is 2.06 eV, and direct."]}, "run_times": {"this_calculation": ["r²SCAN0 single point with band energies (20 atoms, 8 k-points, bands at 1 k-point): 30 s on 32 vCPUs (AMD EPYC)."]}}